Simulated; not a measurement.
{"formula": "Ti4GeC2As", "space_group": "P-6m2", "property": "plasma frequency and Fermi velocity", "method": {"name": "r²SCAN", "program": "The DFT code and BoltzTraP2 26.3.1", "known_error": "In our tests on 28 metals, its plasma frequencies missed the measured ones by 13% in the median and were mostly too high, most of all in the magnets Fe and FeSn, at 1.7 and 2.6 times the measured."}, "notes": ["BoltzTraP2 interpolated the bands from 192 irreducible k-points. The sums over the Fermi surface are at 300 K, without spin–orbit coupling. The plasma frequency is Drude's, unscreened. All electrons are taken to have one mean free path λ, which isn't calculated. Correlations that make electrons heavier are left out."], "structure": {"cell": {"a": 3.149, "c": 12.391}, "sites": [["Ti", "2g", 0, 0, 0.3499], ["Ti", "2h", "1/3", "2/3", 0.1659], ["Ge", "1a", 0, 0, 0], ["C", "2i", "2/3", "1/3", 0.257], ["As", "1d", "1/3", "2/3", 0.5]], "relaxed_in": "r²SCAN", "starting_structure": "a calculated one from the Open Quantum Materials Database"}, "values": {"plasma_frequency_eV": 3.35, "rms_fermi_velocity_1e5_m_per_s": 4.13, "resistivity_times_mean_free_path_1e-16_ohm_m2": 19.1, "lowest_plasma_frequency_eV": 2.58, "highest_plasma_frequency_eV": 3.68, "resistivity_times_mean_free_path_along_best_axis_1e-16_ohm_m2": 15.2, "resistivity_times_mean_free_path_along_worst_axis_1e-16_ohm_m2": 38.9}, "ground_state": {"method": "r²SCAN", "program": "dft", "energy_above_hull_meV_per_atom": 32, "magnetic_order": "none"}, "notes_on_the_results": {"notes": ["The plasma frequency is 3.68 eV in the ab plane and 2.58 along c, with a root mean square of 3.35. On their own k-mesh, these sums have 0.34 states per eV and atom at the Fermi level.", "The resistivity times λ is 15.2 × 10⁻¹⁶ Ω m² in the ab plane and 38.9 along c, with a harmonic mean of 19.1."]}, "run_times": {"this_property": ["r²SCAN single point with band energies, 2 runs (8 atoms, 588 k-points): 17 s (bands at 81 k-points) and 26 s (bands at 192 k-points) on 4 vCPUs (AMD EPYC).", "r²SCAN single point with band energies (8 atoms, 588 k-points, bands at 320 k-points): 15 s on 16 vCPUs (AMD EPYC).", "BoltzTraP2, band interpolation and Boltzmann transport, 2 runs (8 atoms, 7 bands): 5 s (81 irreducible k-points) and 5 s (192 irreducible k-points) on 4 vCPUs (AMD EPYC).", "Together these used 7.5 vCPU-minutes."]}}